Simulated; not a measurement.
{"formula": "NbN", "space_group": "P-6m2", "property": "Seebeck coefficient against doping and temperature", "of": {"carriers": "holes"}, "method": {"name": "Boltzmann equation at a constant relaxation time, on r²SCAN's bands with spin–orbit coupling", "program": "The DFT code and BoltzTraP2 26.3.1", "known_error": "In our tests on six undoped semimetals at 300 K, it had the wrong sign in four, and missed the measured coefficients by 9 to 177 μV/K. Our only test on a doped crystal whose bands overlap by over 0.1 eV in r²SCAN was Cu₃SbSe₄, which is really a semiconductor, and there it missed measured coefficients by up to 340 μV/K."}, "notes": ["BoltzTraP2 interpolated the bands from 506 k-points that symmetry leaves distinct, and misses further points near the edges by about 2 meV.", "Each mass is that of one parabolic band with as many holes and the same conductivity or Seebeck coefficient. Those are of the holes alone, and count the undoped crystal's own among them.", "The values without an axis are for grains of all orientations side by side.", "While one sign of carrier conducts, the coefficient depends on how the relaxation time changes with energy, and not on its length. The second set of values has scattering in proportion to the density of states, which in doped crystals missed measurements by more, nearly always falling short, and sometimes had the wrong sign. Among undoped semimetals it had the measured sign in CoSi, NbP, NbAs and TaAs, but on r²SCAN's bands not in Fe₂VAl.", "Doping only moves the Fermi level in the static crystal's bands, which is crude at 10²¹ per cm³. Phonon drag and polarons are left out, and whether the crystal can be so doped or so heated isn't calculated.", "The remaining notes are on the crystal's structure and ground state.", "A real form can lie above another if it is made at high pressure or temperature. DFT can also misrank two forms, as r²SCAN puts rutile above anatase, and hcp Co above bcc."], "caution": "Some of these results are doubtful; see the notes after them.", "values": {"net_doping_per_cm3": [1e+18, 1e+19, 1e+20, 1e+21], "seebeck_coefficient_microvolt_per_K": {"300 K": [29, 29, 32, 40], "600 K": [49, 50, 54, 72], "900 K": [61, 61, 67, 93]}, "seebeck_coefficient_with_scattering_by_density_of_states_microvolt_per_K": {"300 K": [5, 6, 10, 31], "600 K": [-1, -1, 5, 30], "900 K": [-12, -11, -7, 19]}, "seebeck_coefficient_by_axis_microvolt_per_K": {"a": {"300 K": [27, 27, 29, 40], "600 K": [45, 46, 51, 72], "900 K": [56, 57, 63, 92]}, "c": {"300 K": [37, 37, 38, 39], "600 K": [62, 62, 66, 72], "900 K": [75, 75, 80, 95]}}, "conductivity_over_relaxation_time_1e18_per_ohm_m_s": {"300 K": [32, 32, 33, 55], "600 K": [35, 36, 37, 58], "900 K": [41, 41, 42, 61]}, "conductivity_over_relaxation_time_by_axis_1e18_per_ohm_m_s": {"a": {"300 K": [36, 36, 37, 61], "600 K": [40, 40, 42, 64], "900 K": [46, 47, 48, 68]}, "c": {"300 K": [24, 24, 26, 45], "600 K": [26, 27, 28, 46], "900 K": [30, 30, 32, 47]}}, "undoped_seebeck_coefficient_microvolt_per_K": {"300 K": 29, "600 K": 49, "900 K": 61}, "undoped_seebeck_coefficient_with_scattering_by_density_of_states_microvolt_per_K": {"300 K": 5, "600 K": -2, "900 K": -12}, "undoped_seebeck_coefficient_by_axis_microvolt_per_K": {"a": {"300 K": 27, "600 K": 45, "900 K": 56}, "c": {"300 K": 37, "600 K": 62, "900 K": 75}}, "undoped_conductivity_over_relaxation_time_1e18_per_ohm_m_s": {"300 K": 32, "600 K": 35, "900 K": 41}, "undoped_conductivity_over_relaxation_time_by_axis_1e18_per_ohm_m_s": {"a": {"300 K": 36, "600 K": 40, "900 K": 46}, "c": {"300 K": 24, "600 K": 26, "900 K": 30}}, "undoped_carriers_of_each_sign_per_cm3": {"300 K": 3.6e+20, "600 K": 4.2e+20, "900 K": 5.2e+20}, "fermi_level_below_the_valence_band_top_eV": {"300 K": [0.33, 0.33, 0.34, 0.44], "600 K": [0.32, 0.32, 0.33, 0.43], "900 K": [0.3, 0.3, 0.32, 0.42]}, "conductivity_mass_in_electron_masses": {"300 K": [0.46, 0.46, 0.47, 0.55], "600 K": [0.49, 0.5, 0.51, 0.58], "900 K": [0.55, 0.55, 0.56, 0.63]}, "seebeck_mass_in_electron_masses": {"300 K": [1.3, 1.3, 1.3, 1.6], "600 K": [1.4, 1.4, 1.4, 1.7], "900 K": [1.5, 1.6, 1.6, 1.8]}, "highest_power_factor_over_relaxation_time_1e10_W_per_m_K2_s": {"300 K": 8.7, "600 K": 30, "900 K": 53}, "doping_at_that_power_factor_per_cm3": {"300 K": 1e+21, "600 K": 1e+21, "900 K": 1e+21}, "seebeck_coefficient_at_that_power_factor_microvolt_per_K": {"300 K": 40, "600 K": 72, "900 K": 93}, "overlap_of_these_bands_eV": 0.45}, "structure": {"cell": {"a": 2.953, "c": 2.877}, "sites": [["Nb", "1a", 0, 0, 0], ["N", "1d", "1/3", "2/3", 0.5]], "relaxed_in": "r²SCAN", "starting_structure": "a calculated one from the Materials Project"}, "ground_state": {"method": "r²SCAN", "program": "dft", "energy_above_hull_meV_per_atom": 6, "magnetic_order": "none"}, "notes_on_the_results": {"notes": ["The undoped crystal's own electrons and holes change the coefficient by 10 μV/K or more up to 10²⁰ per cm³ at 300 K, up to 10²¹ at 600 K and up to 10²¹ at 900 K, and the second set's often at heavier doping and lower temperature too. Those values hang on the overlap, and on giving electrons and holes the same relaxation time. r²SCAN can close a real gap. HSE06 gives these bands no gap.", "The bands have an overlap of 0.45 eV, against an overlap of 0.56 eV without spin–orbit coupling. A narrow gap or an overlap can change much with the method, and these results with it.", "Within 0.3 eV of their top, the valence bands have maxima at a point near k = (0, 0, 0.3) (2 valleys, with one spin), at L (3 valleys, 0.22 eV lower) and at K (2 valleys, with one spin, 0.26 eV lower). Here k is in the reciprocal axes of the conventional cell. Valleys with a barrier of under 15 meV between them count as one. Where the coupling parts the spins, a valley that is named for a point may lie beside it.", "If the real crystal has a gap, even HSE06 may leave it too narrow or closed, since the structure was relaxed without one, which can move the bonds that set it.", "The undoped values hang on the overlap, and the coefficient above all on the assumption that electrons and holes have the same relaxation time. At 600 and 900 K the two sets disagree even in its sign, so the bands alone don't settle it.", "The highest power factor is sought among the dopings of 10¹⁷ to 10²¹ per cm³ that give the coefficient the carriers' own sign, and leave the Fermi level within 0.5 eV of the overlap. At 300, 600 and 900 K it is still rising at one of those limits. At 300, 600 and 900 K its coefficient is under 100 μV/K in size, so the carriers' own conduction of heat would leave a poor thermoelectric.", "The remaining notes are on the crystal's structure and ground state.", "The crystal lies 6 meV per atom above another structure of this formula, one built by analogy with a form of TaN, in space group P-62m."]}, "run_times": {"this_property": ["r²SCAN+SOC single point with band energies, 3 runs (2 atoms, 14×14×14 k-mesh): from 13 s (bands at 147 k-points) to 14 s (bands at 191 k-points) on 4 vCPUs (AMD EPYC), summing to 41 s.", "BoltzTraP2, band interpolation and Boltzmann transport (2 atoms, 6 bands, 506 irreducible k-points): 19 s on 4 vCPUs (AMD EPYC).", "BoltzTraP2, band interpolation and search for valleys (2 atoms, 6 bands, 506 irreducible k-points): 14 s on 4 vCPUs (AMD EPYC).", "Together these used 4.9 vCPU-minutes."]}}